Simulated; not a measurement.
{"formula": "FeIr8", "space_group": "I4/mmm", "property": "Bader charges", "method": {"name": "r²SCAN, with Bader's analysis of the density", "program": "our DFT code", "known_error": "In our tests on over 100 crystals, our DFT code's and VASP's mean charges of an element differed by 0.01 e in the median, and by about 0.3 e at most, in perchlorates, where our DFT code's match a calculation with all the electrons."}, "notes": ["A Bader charge is not an oxidation state: in a salt it's usually smaller, and in an alloy it also counts how the atoms share the space.", "Our own script averages the atoms' charges, and gives any maximum of the density on a bond between two like atoms of a non-metal or metalloid to those atoms.", "Electrons between the atoms, as in an electride, count as an atom's unless the density has a maximum there.", "The values leave out spin–orbit coupling.", "The remaining notes are on the crystal's structure and ground state.", "r²SCAN puts the magnetic metals Cr, Fe and Co too low in energy beside many of their compounds, so one that has been made can seem unstable, most of all where that element is among its competing phases.", "r²SCAN can give a metal moments that are too large, or that the real one lacks, and can choose the wrong order."], "values": {"mean_charges_e": {"Fe": 0.84, "Ir": -0.11}, "mean_basin_volumes_Å3": {"Fe": 9.2, "Ir": 14.6}}, "structure": {"cell": {"a": 8.118, "c": 3.827}, "sites": [["Fe", "2a", 0, 0, 0], ["Ir", "8h", 0.3344, 0.3344, 0], ["Ir", "8i", 0.3325, 0, 0]], "relaxed_in": "r²SCAN", "starting_structure": "a calculated one from the Alexandria database"}, "ground_state": {"method": "r²SCAN", "program": "our DFT code", "energy_above_hull_meV_per_atom": 38, "magnetic_order": "ferromagnetic"}, "run_times": {"this_property": ["Our DFT code, r²SCAN single point with Bader charges (9 atoms, 648 k-points, spin-polarised): 95 s on 4 vCPUs (AMD EPYC)."]}}